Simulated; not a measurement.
{"formula": "SrMg2Bi2", "space_group": "P-3m1", "property": "point defect", "of": {"defect": "C on Bi's site"}, "method": {"name": "r²SCAN+rVV10 supercell at one k-point, searched from several starting structures in PBEsol, corrected for its size, and set against HSE06's band edges", "program": "VASP 6.6.1, with our DFT code for the band edges and the permittivity, and pydefect 0.10.1 for the correction", "known_error": "Twenty-four acceptors' levels were 0.26 eV from measured ones on average, and mostly too deep; formation energies were 0.5 eV off for Schottky and Frenkel pairs, nearly all in halides, and a like calculation of neutral oxygen vacancies was 0.8 eV off."}, "notes": ["Charges from +1 to −1 were calculated, in a supercell of 50 atoms whose images lie 11.5 Å apart. There, at one mean-value k-point, away from Γ, VASP relaxed nine defect structures with PBEsol, and then, with r²SCAN+rVV10, the best at each charge that the defect held. A relaxation stops, often at its first step in the second functional, once it is predicted to gain under 4 meV more in the first or 8 meV in the second, and that gain is counted. One that runs out of steps may have up to 50 meV left. The size correction (after Kumagai and Oba) uses a static permittivity of 15.0 to 16.3 by axis.", "Only the nearest neighbours are listed, so longer bonds may be left out.", "The remaining notes are on the crystal's structure and ground state.", "The ground state's two gaps alone don't show whether spin–orbit coupling has inverted the bands.", "Without spin–orbit coupling, the gap in r²SCAN+rVV10 of a compound of Pb, Bi or Po can be far wider than the real one, as it is in PbTe and Bi₂Te₃.", "With spin–orbit coupling a gap in r²SCAN+rVV10 is usually too narrow, unless the bands are inverted, so it needn't be nearer the real one than the gap without."], "structure": {"cell": {"a": 4.798, "c": 7.936}, "sites": [["Sr", "1a", 0, 0, 0], ["Mg", "2d", "1/3", "2/3", 0.3742], ["Bi", "2d", "1/3", "2/3", 0.7467]], "relaxed_in": "r²SCAN+rVV10", "starting_structure": "a calculated one from the Materials Project"}, "values": {"host_band_gap_eV": 1.13, "stable_charges": [0, -1], "transition_levels": [{"charges": "0/-1", "above_valence_band_eV": 0.02, "below_conduction_band_eV": 1.1, "kind": "shallow acceptor"}], "formation_energy_with_fermi_level_at_valence_band_top_eV": {"0": 2.91, "-1": 2.93}, "formation_energy_with_fermi_level_in_mid_gap_eV": 2.37, "growth_for_these_energies": {"favours_the_defect": "most", "chemical_potentials_from_elements_at_0_K_eV": {"C": 0.0, "Bi": -1.35}, "in_equilibrium_with": ["elemental C", "elemental Mg", "solid Sr₂MgBi₂ from OQMD"]}}, "ground_state": {"method": "r²SCAN+rVV10", "program": "our DFT code", "energy_above_hull_meV_per_atom": 0, "magnetic_order": "none"}, "notes_on_the_results": {"notes": ["Aligned by the mean electrostatic potential, HSE06's valence-band top lies 0.15 eV below r²SCAN+rVV10's, and its conduction-band bottom 0.12 eV below r²SCAN+rVV10's, whose gap is 1.10 eV with the supercell's settings. These values leave out spin–orbit coupling, which narrows the ground state's gap by 0.57 eV. Unless it is said below, a deep level stays put while those edges move, so its depth changes by that edge's shift.", "The level (0/−1) is shallow: no deeper state of its hole was found by a search that began in PBEsol, and a hydrogen-like model with a calculated band mass of 0.37 free-electron masses binds it by roughly 0.021 eV.", "At a charge of −1, it has 4 Mg at 2.22 to 2.33 Å and 1 Sr at 3.08 Å, where Bi had 4 Mg at 2.94 Å and 3 Sr at 3.42 Å (of which 2 Sr are now 3.67 to 3.70 Å away), and lies 0.4 Å off the site, and one Mg atom has moved 0.7 Å towards the defect's site."]}, "run_times": {"this_property": ["Our DFT code, r²SCAN single point, 2 runs (5 atoms): 4 s (75 k-points) and 8 s (288 k-points) on 4 vCPUs (AMD EPYC).", "Our DFT code, r²SCAN single point with band energies, 2 runs (5 atoms, 75 k-points): 6 s (bands at 19 k-points) and 8 s (bands at 68 k-points) on 4 vCPUs (AMD EPYC).", "Our DFT code, HSE06 single point with band energies (5 atoms, 144 k-points, bands at 1 k-point): 36 s on 16 vCPUs (AMD EPYC).", "Our DFT code, r²SCAN single point with band energies (5 atoms, 144 k-points, bands at 4 k-points): 7 s on 4 vCPUs (AMD EPYC).", "Our DFT code, r²SCAN DFPT Γ-point phonons, permittivity and Born charges with their ground state (5 atoms, 196 k-points, 847-point k-mesh for the density and further k-points of its own for the field's response): 48 s on 16 vCPUs (AMD EPYC).", "pydefect, finite-size charge corrections, 7 runs: 2 to 3 s each on 4 vCPUs (AMD EPYC), summing to 15 s.", "Its runs, timed or not, include those on the perfect crystal, and any on an element, but not those behind its hull of competing phases."]}}